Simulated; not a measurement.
{"formula": "Rb2SrZrSe4", "space_group": "P2/m", "property": "spin–orbit splittings at the band edges", "method": {"name": "r²SCAN with spin–orbit coupling", "program": "dft", "known_error": "In our tests on 11 semiconductors with no atom heavier than tellurium, r²SCAN's split-off energies were typically 5% under the measured ones (in Carrier and Wei, arXiv:cond-mat/0403409), while its gaps are usually too narrow, and its spin splittings have had only one test against measurement (Sakano et al., arXiv:1205.3005)."}, "notes": ["The bands, and so the gap, were made self-consistent with spin–orbit coupling, with no atom moved.", "The crystal has an inversion, which with time reversal keeps every level twofold, so no band's spins are split.", "The remaining notes are on the crystal's structure and ground state.", "The gap in r²SCAN+rVV10 is typically 20 to 30% too narrow, by our tests."], "caution": "Some of these results are doubtful; see the notes after them.", "values": {"r²SCAN_gap_without_the_coupling_eV": 1.13, "r²SCAN_gap_with_the_coupling_eV": 1.07, "valence_top_at": "Γ", "conduction_bottom_at": "Γ", "valence_spin_splitting_meV": 0, "valence_spin_splitting_coefficient_α_eV_Å": 0, "conduction_spin_splitting_meV": 0, "conduction_spin_splitting_coefficient_α_eV_Å": 0}, "structure": {"cell": {"a": 7.458, "b": 4.173, "c": 8.198, "beta": 106.59}, "sites": [["Rb", "1a", 0, 0, 0], ["Rb", "1e", 0.5, 0.5, 0], ["Sr", "1f", 0, 0.5, 0.5], ["Zr", "1g", 0.5, 0, 0.5], ["Se", "2m", 0.2697, 0, 0.6992], ["Se", "2n", 0.2955, 0.5, 0.3077]], "relaxed_in": "r²SCAN+rVV10", "starting_structure": "a calculated one from the Alexandria database"}, "ground_state": {"method": "r²SCAN+rVV10", "program": "dft", "energy_above_hull_meV_per_atom": 37, "magnetic_order": "none"}, "notes_on_the_results": {"notes": ["Without the coupling, the valence edge at Γ has three levels within 525 meV. With it, the second pair of levels there lies 298 meV lower than the first, and the third 685 meV lower. The closest fit to one threefold level has a split-off energy of 383 meV. That doesn't count as a value, since levels so far apart may be unrelated, and fit by chance.", "Without the coupling, the conduction edge isn't a threefold level that lies clear of the other bands, so it gets no split-off energy."]}, "run_times": {"this_property": ["r²SCAN single point, 2 runs (8 atoms): 4 s (36 k-points) and 8 s (168 k-points) on 4 vCPUs (AMD EPYC).", "r²SCAN single point with band energies, 2 runs (8 atoms, 36 k-points): 4 s (bands at 5 k-points) and 8 s (bands at 100 k-points) on 4 vCPUs (AMD EPYC).", "r²SCAN+SOC single point with band energies (8 atoms, 36 k-points, with a search for the band edges over many further k-points): 6 s on 16 vCPUs (AMD EPYC).", "Together these used 3.2 vCPU-minutes."]}}